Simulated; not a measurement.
{"material": "Hf0.5Zr0.5O2 with Sc on 6.25% of the cation sites and compensating vacancies on 1.56% of the O sites, as a (111) film at 0% biaxial strain", "series": ["Hf0.5Zr0.5O2 with 2 X on cation sites and 1 anion vacancy, in a cell of 32 formula units, as a (111) film at 0% strain: the element X changes", "Fluorite oxides with 2 Sc on cation sites and 1 anion vacancy, in a cell of 32 formula units, as a (111) film at 0% strain: the host changes", "Hf0.5Zr0.5O2 with 2n Sc on cation sites and n anion vacancies, in a cell of 32 formula units, as a (111) film at 0% strain: the number n changes", "Hf0.5Zr0.5O2 with 2 Sc on cation sites and 1 anion vacancy, in a cell of 32 formula units, as a (111) film: the strain changes"], "method": "Plane-wave PAW DFT in our DFT code, with static nuclei, in a neutral periodic cell of 32 formula units, Hf15Zr15Sc2O63. Structures were searched with the learned potential PET-MAD, which also proposed the steps, and relaxed on r²SCAN+rVV10's forces at the k-point (¼, ¼, ¼). Values in r²SCAN, PBEsol and LDA are each relaxed again in that functional, on its own lattice, and HSE06's are single points on the r²SCAN+rVV10 structures. Energies, gaps and charges are taken on four k-points that include Γ, after a search for lower electronic states, which also tries spin in the main method, and in the others if the gap is narrow. A gap is between the last filled and the first empty level there, a defect's included. The smooth cutoff is centred at 570 eV, or 510 eV in HSE06. The film is a bulk cell with no surfaces, whose plane is held at this strain from the same composition's stress-free polar phase (positive is tensile). It can stretch and shear out of that plane. The polar phase's long axis is a, its polar and spacer layers alternate along b, and its polar axis is c. Space groups are those of the pure oxides. Each phase was tested for a plateau by relaxing its atoms further, towards 0.001 eV/Å, and then its cell if they moved, and any fall of over 0.5 meV per formula unit was kept. The cations are in one fixed quasi-random arrangement. Coordinations are Hoppe's effective ones, with their weighted bond lengths. PET-MAD tried each compensating vacancy or guest anion on each site in turn, separately in each stress-free phase. The search for the tetragonal phase leans against forms in which Hf and Zr lose their eighth bond, and of two searches for a sevenfold phase, one that keeps it whole is preferred to one that half collapses. Each rival phase is clamped to the same plane, in the lowest of the orientations that fit it best. The polar phase has the film's named orientation, and is listed again in its own lowest one, which is the fair match for its rivals. Lattices are in the first one's axes. The orientations that are tried follow the pure phase's shape and symmetry, so with dopants or vacancies an untried one can lie lower. The other methods keep the main one's orientations, which needn't be their lowest, as the functionals differ in how far they favour a denser one. A phase that wasn't found may last in an orientation that fits less well. Two cells' levels are lined up by the mean electrostatic potential at their O atoms. There is no vibrational, surface or interface energy.", "known_errors": ["The checks against measurements give mean differences, for r²SCAN+rVV10 unless another method is named. Our marks were set beforehand. A value's is in brackets, and changes between compositions or stresses have to be within 50% of their size, with 80% going the right way.", "The polar phase's lattice constants, against measured ones of HfO2 with Ce, Y or Zr and of ZrO2: 0.6% off on 16 values (mark 1%). This met our marks.", "The HSE06 gap, against a film of Hf0.5Zr0.5O2: 6% too high on 1 value (mark 10%). This met our marks.", "The tetragonal phase's energy over the monoclinic's at 0 K, against the heats of that change in hot HfO2 and ZrO2: 28% too high on 2 values (mark 30%); the change is 98% off. This missed our marks.", "Whether the dopants with which one lab found a high remanent polarisation (Y, La, Sr, Ba, Nd, Sm and Er) favour polar over monoclinic HfO2, at 6.25%, more than those with a low one (Al, Ga, In, Mg, Co and Ni): 42 of 42 pairs go the right way. This met our marks. The order within either group wasn't tested.", "Which way HfO2's phases move with more Y, Sr, Ba, Mg or Ce, against experiment: 5 of 6 go the right way. This met our marks. The wrong one is Mg's.", "Other dopants weren't checked, nor the effects of vacancies or strain.", "VASP's r²SCAN+rVV10 differs by 6% on 23 energies (of 36 meV per formula unit on average).", "In undoped crystals, on 33 energies (of 47 meV per formula unit on average), the differences from the RPA are 6% for r²SCAN+rVV10, 33% for r²SCAN, 13% for PBEsol, 35% for LDA and 50% for HSE06.", "A doped cell's stress-free phases are searched twice, the second time harder. So a lower form may remain.", "Another quasi-random arrangement of the dopants changed 84 energies between phases by 24% on average, and 28 meV per formula unit at most."], "doubts": ["Some of these results are doubtful; see the notes after them."], "energy_over_the_polar_phase_meV_per_formula_unit": {"monoclinic (P2₁/c)": {"r²SCAN+rVV10": 43.3, "r²SCAN": 25.0, "PBEsol": 34.3, "LDA": 54.2, "HSE06": 13.0, "methods_agree_on_the_sign": "yes"}, "antipolar orthorhombic (Pbca)": {"r²SCAN+rVV10": -13.7, "r²SCAN": -10.4, "PBEsol": -11.2, "LDA": -12.9, "HSE06": -8.2, "methods_agree_on_the_sign": "yes"}, "tetragonal (P4₂/nmc)": {"r²SCAN+rVV10": 34.4, "r²SCAN": 38.5, "PBEsol": 33.0, "LDA": 20.0, "HSE06": 37.5, "methods_agree_on_the_sign": "yes"}, "best-oriented polar": {"r²SCAN+rVV10": -0.1, "r²SCAN": -0.1, "PBEsol": -0.2, "LDA": -0.2, "HSE06": -0.3, "methods_agree_on_the_sign": "too close to tell"}}, "lowest_of_these": {"r²SCAN+rVV10": "antipolar", "r²SCAN": "antipolar", "PBEsol": "antipolar", "LDA": "antipolar", "HSE06": "antipolar"}, "changes": {"from": "Hf0.5Zr0.5O2 with Sc on 6.25% of the cation sites and compensating vacancies on 1.56% of the O sites, stress-free", "the monoclinic (P2₁/c) phase's energy over that of the polar phase in the film's named orientation, in meV per formula unit": {"r²SCAN+rVV10": 82.4, "r²SCAN": 80.2, "PBEsol": 89.6, "LDA": 97.5, "HSE06": 78.9, "methods_agree_on_the_sign": "yes"}, "the antipolar orthorhombic (Pbca) phase's energy over that of the polar phase in the film's named orientation, in meV per formula unit": {"r²SCAN+rVV10": -0.1, "r²SCAN": -0.1, "PBEsol": -0.1, "LDA": -0.1, "HSE06": -0.5, "methods_agree_on_the_sign": "too close to tell"}, "the tetragonal (P4₂/nmc) phase's energy over that of the polar phase in the film's named orientation, in meV per formula unit": {"r²SCAN+rVV10": 1.0, "r²SCAN": 0.6, "PBEsol": 0.9, "LDA": 2.5, "HSE06": 0.7, "methods_agree_on_the_sign": "too close to tell"}, "the polar phase's gap, in eV": {"r²SCAN+rVV10": 0.0, "r²SCAN": 0.0, "PBEsol": 0.0, "LDA": 0.0, "HSE06": 0.01, "methods_agree_on_the_sign": "too close to tell"}, "the polar phase's last filled and first empty levels, in eV": {"HSE06": [0.0, 0.01]}}, "phases": {"polar orthorhombic (Pca2₁)": {"search": "PET-MAD relaxed 17 starts, of which 17 kept this phase, and r²SCAN+rVV10 refined 1.", "r²SCAN+rVV10": {"a_b_c_A": [5.237, 5.037, 5.082], "volume_per_cation_site_A3": 33.51, "by_element": {"Sc": {"coordination": 6.2, "bond_A": 2.137, "bader_charge_e": 2.12}, "Hf": {"coordination": 6.7, "bond_A": 2.129, "bader_charge_e": 2.73}, "Zr": {"coordination": 6.7, "bond_A": 2.142, "bader_charge_e": 2.69}, "O": {"coordination": 3.4, "bond_A": 2.135, "bader_charge_e": -1.36}}, "mean_anion_shifts_from_fluorite_A": {"tetragonal_along_a": 0.34, "polar_along_c": 0.271, "antipolar_along_c": 0.269}, "mean_stress_in_the_plane_GPa": 0.1, "rms_shift_from_the_pure_phase_A": 0.08}, "r²SCAN": {"a_b_c_A": [5.252, 5.048, 5.096]}, "PBEsol": {"a_b_c_A": [5.229, 5.031, 5.075]}, "LDA": {"a_b_c_A": [5.183, 4.993, 5.033]}, "gap_eV": {"r²SCAN+rVV10": 3.88, "r²SCAN": 3.95, "PBEsol": 3.49, "LDA": 3.45, "HSE06": 5.03}, "lowest_sites_found": [{"what": "anion vacancy", "bonded_sites": ["Hf", "Sc", "Zr"], "nearest_dopant_A": 2.0}]}, "monoclinic (P2₁/c)": {"search": "PET-MAD relaxed 18 starts, of which 18 kept this phase, and r²SCAN+rVV10 refined 2.", "r²SCAN+rVV10": {"a_b_c_A": [5.071, 5.176, 5.378], "angles_deg": [85.3, 88.5, 90.4], "volume_per_cation_site_A3": 35.16, "by_element": {"Sc": {"coordination": 5.7, "bond_A": 2.122, "bader_charge_e": 2.12}, "Hf": {"coordination": 6.2, "bond_A": 2.113, "bader_charge_e": 2.73}, "Zr": {"coordination": 6.2, "bond_A": 2.131, "bader_charge_e": 2.69}, "O": {"coordination": 3.2, "bond_A": 2.125, "bader_charge_e": -1.36}}, "mean_stress_in_the_plane_GPa": 3.2}, "r²SCAN": {"a_b_c_A": [5.081, 5.19, 5.402], "angles_deg": [85.2, 88.5, 90.4]}, "PBEsol": {"a_b_c_A": [5.067, 5.171, 5.374], "angles_deg": [85.2, 88.4, 90.3]}, "LDA": {"a_b_c_A": [5.028, 5.129, 5.312], "angles_deg": [85.5, 88.5, 90.3]}, "gap_eV": {"r²SCAN+rVV10": 4.21, "r²SCAN": 4.25, "PBEsol": 3.78, "LDA": 3.75, "HSE06": 5.36}, "last_filled_and_first_empty_levels'_shifts_from_the_polar_phase_eV": {"HSE06": [-0.17, 0.16]}, "lowest_sites_found": [{"what": "anion vacancy", "bonded_sites": ["Hf", "Sc", "Zr"], "nearest_dopant_A": 2.0}]}, "antipolar orthorhombic (Pbca)": {"search": "PET-MAD relaxed 21 starts, of which 21 kept this phase, and r²SCAN+rVV10 refined 2.", "r²SCAN+rVV10": {"a_b_c_A": [5.231, 5.017, 5.085], "angles_deg": [90.1, 90.0, 90.4], "volume_per_cation_site_A3": 33.36, "by_element": {"Sc": {"coordination": 6.3, "bond_A": 2.143, "bader_charge_e": 2.12}, "Hf": {"coordination": 6.8, "bond_A": 2.133, "bader_charge_e": 2.73}, "Zr": {"coordination": 6.7, "bond_A": 2.146, "bader_charge_e": 2.69}, "O": {"coordination": 3.4, "bond_A": 2.138, "bader_charge_e": -1.36}}, "mean_stress_in_the_plane_GPa": 0.7}, "r²SCAN": {"a_b_c_A": [5.242, 5.03, 5.1], "angles_deg": [90.1, 90.0, 90.4]}, "PBEsol": {"a_b_c_A": [5.224, 5.011, 5.078], "angles_deg": [90.1, 90.0, 90.4]}, "LDA": {"a_b_c_A": [5.182, 4.972, 5.035], "angles_deg": [90.2, 89.9, 90.3]}, "gap_eV": {"r²SCAN+rVV10": 3.98, "r²SCAN": 4.06, "PBEsol": 3.6, "LDA": 3.55, "HSE06": 5.14}, "last_filled_and_first_empty_levels'_shifts_from_the_polar_phase_eV": {"HSE06": [-0.1, 0.01]}, "lowest_sites_found": [{"what": "anion vacancy", "bonded_sites": ["Hf", "Sc", "Zr"], "nearest_dopant_A": 2.0}]}, "tetragonal (P4₂/nmc)": {"search": "PET-MAD relaxed 19 starts, of which 18 kept this phase, and r²SCAN+rVV10 refined 4.", "r²SCAN+rVV10": {"a_b_c_A": [5.176, 5.062, 5.061], "angles_deg": [89.9, 90.9, 90.5], "volume_per_cation_site_A3": 33.15, "by_element": {"Sc": {"coordination": 6.3, "bond_A": 2.149, "bader_charge_e": 2.12}, "Hf": {"coordination": 6.6, "bond_A": 2.134, "bader_charge_e": 2.73}, "Zr": {"coordination": 6.7, "bond_A": 2.158, "bader_charge_e": 2.7}, "O": {"coordination": 3.4, "bond_A": 2.146, "bader_charge_e": -1.36}}, "mean_stress_in_the_plane_GPa": 0.0, "rms_shift_from_the_pure_phase_A": 0.12, "share_of_Hf_and_Zr_with_eight_bonds_of_those_that_vacancies_allow": 0.99}, "r²SCAN": {"a_b_c_A": [5.196, 5.076, 5.074], "angles_deg": [89.9, 90.9, 90.4]}, "PBEsol": {"a_b_c_A": [5.162, 5.056, 5.054], "angles_deg": [89.9, 90.9, 90.6]}, "LDA": {"a_b_c_A": [5.104, 5.014, 5.015], "angles_deg": [89.9, 91.1, 90.8]}, "gap_eV": {"r²SCAN+rVV10": 4.53, "r²SCAN": 4.55, "PBEsol": 4.08, "LDA": 4.08, "HSE06": 5.67}, "last_filled_and_first_empty_levels'_shifts_from_the_polar_phase_eV": {"HSE06": [-0.13, 0.52]}, "lowest_sites_found": [{"what": "anion vacancy", "bonded_sites": ["Hf", "Hf", "Sc", "Zr"], "nearest_dopant_A": 2.0}]}, "non-polar orthorhombic (Pbcn)": {"search": "PET-MAD relaxed 2 starts, of which 0 kept this phase, and r²SCAN+rVV10 refined 1.", "not_found": "In r²SCAN+rVV10 it relaxed to a structure nearer to the monoclinic phase. It ended 0.21 Å rms from the pure monoclinic phase, with 0 atoms over 0.7 Å from its sites, and 37% of the way to the Pbcn phase. That end lies at +46.4 meV per formula unit from the polar phase."}, "best-oriented polar": {"search": "PET-MAD relaxed 21 starts, of which 21 kept this phase, and r²SCAN+rVV10 refined 2.", "r²SCAN+rVV10": {"a_b_c_A": [5.238, 5.074, 5.046], "angles_deg": [89.9, 90.3, 89.7], "volume_per_cation_site_A3": 33.52, "by_element": {"Sc": {"coordination": 6.2, "bond_A": 2.136, "bader_charge_e": 2.12}, "Hf": {"coordination": 6.7, "bond_A": 2.13, "bader_charge_e": 2.73}, "Zr": {"coordination": 6.7, "bond_A": 2.142, "bader_charge_e": 2.69}, "O": {"coordination": 3.4, "bond_A": 2.135, "bader_charge_e": -1.36}}, "mean_stress_in_the_plane_GPa": 0.2}, "r²SCAN": {"a_b_c_A": [5.253, 5.087, 5.058], "angles_deg": [89.9, 90.4, 89.6]}, "PBEsol": {"a_b_c_A": [5.23, 5.067, 5.039], "angles_deg": [89.9, 90.3, 89.7]}, "LDA": {"a_b_c_A": [5.184, 5.026, 5.001], "angles_deg": [89.9, 90.3, 89.7]}, "gap_eV": {"r²SCAN+rVV10": 3.88, "r²SCAN": 3.96, "PBEsol": 3.5, "LDA": 3.45, "HSE06": 5.03}, "last_filled_and_first_empty_levels'_shifts_from_the_polar_phase_eV": {"HSE06": [0.0, 0.0]}}}, "r²SCAN+rVV10_structure_of_the_polar_phase": {"cell_A": [[10.473, -0.006, 0.016], [-0.008, 10.074, 0.016], [-0.008, -0.006, 10.164]], "fractional_positions": {"Sc": "0.0154 0.0053 0.0024; 0.2239 0.5290 0.2613", "Hf": "0.0168 0.0102 0.4971; 0.9825 0.2392 0.7493; 0.0163 0.5084 0.5021; 0.9829 0.7437 0.2489; 0.2653 0.2433 0.4994; 0.2659 0.7430 0.5012; 0.5015 0.2356 0.2603; 0.4854 0.2409 0.7507; 0.5129 0.5087 0.9984; 0.5138 0.5103 0.4975; 0.4817 0.7390 0.2484; 0.7342 0.0096 0.7522; 0.7681 0.2399 0.9989; 0.7692 0.2414 0.5011; 0.7671 0.7407 0.9981", "Zr": "0.9868 0.2426 0.2459; 0.0176 0.5081 0.0018; 0.9832 0.7434 0.7529; 0.2333 0.0107 0.2499; 0.2311 0.0057 0.7463; 0.2571 0.2331 0.9830; 0.2342 0.5079 0.7475; 0.2633 0.7416 0.9988; 0.5153 0.0081 0.0040; 0.5157 0.0053 0.5026; 0.4853 0.7405 0.7504; 0.7407 0.0060 0.2497; 0.7329 0.5099 0.2491; 0.7338 0.5073 0.7500; 0.7667 0.7418 0.5008", "O": "0.1378 0.1463 0.1230; 0.1190 0.1484 0.3741; 0.1316 0.1458 0.6219; 0.1163 0.1440 0.8693; 0.0870 0.4038 0.1756; 0.1814 0.4122 0.4344; 0.0645 0.4095 0.6806; 0.1844 0.4090 0.9282; 0.1271 0.6532 0.1267; 0.1142 0.6502 0.3780; 0.1343 0.6447 0.6253; 0.1160 0.6410 0.8754; 0.0661 0.9136 0.1884; 0.1861 0.9141 0.4329; 0.0647 0.9097 0.6749; 0.1822 0.9074 0.9252; 0.3833 0.1401 0.1275; 0.3709 0.1080 0.3749; 0.3843 0.1084 0.6246; 0.3667 0.1009 0.8736; 0.4251 0.3471 0.4148; 0.3166 0.3381 0.6784; 0.4277 0.3416 0.9287; 0.3791 0.6012 0.1260; 0.3662 0.6118 0.3767; 0.3836 0.6051 0.6239; 0.3666 0.6060 0.8744; 0.3207 0.8468 0.1754; 0.4339 0.8404 0.4288; 0.3176 0.8393 0.6782; 0.4347 0.8398 0.9315; 0.6392 0.1443 0.1289; 0.6228 0.1424 0.3803; 0.6351 0.1457 0.6284; 0.6143 0.1447 0.8786; 0.5550 0.4074 0.1770; 0.6771 0.4045 0.4253; 0.5642 0.4079 0.6753; 0.6799 0.4076 0.9299; 0.6299 0.6445 0.1246; 0.6145 0.6438 0.3743; 0.6325 0.6421 0.6239; 0.6169 0.6440 0.8756; 0.5640 0.9141 0.1853; 0.6851 0.9100 0.4322; 0.5660 0.9108 0.6824; 0.6816 0.9110 0.9329; 0.8849 0.1079 0.1242; 0.8698 0.1071 0.3753; 0.8836 0.1042 0.6237; 0.8631 0.1091 0.8720; 0.8191 0.3442 0.1767; 0.9313 0.3430 0.4281; 0.8166 0.3398 0.6779; 0.9339 0.3400 0.9289; 0.8821 0.6047 0.1256; 0.8658 0.6051 0.3750; 0.8840 0.6060 0.6260; 0.8650 0.6037 0.8760; 0.8146 0.8366 0.1791; 0.9330 0.8422 0.4288; 0.8141 0.8401 0.6826; 0.9305 0.8382 0.9309"}}, "notes_on_the_results": {"doubts": ["The cell that is listed as the monoclinic phase is strongly distorted, and lies 33% of the way to the tetragonal phase."]}, "run_times": ["one phase's search with PET-MAD, and its r²SCAN+rVV10 relaxations in our DFT code, 5 runs (95 atoms): 687 to 1,662 s each on 4 vCPUs (AMD EPYC).", "one phase's search with PET-MAD, and its r²SCAN+rVV10 relaxations in our DFT code, 5 runs (95 atoms): 828 to 2,273 s each on 8 vCPUs (AMD EPYC).", "tighter r²SCAN+rVV10 relaxations of the phases in our DFT code, 6 runs (95 atoms): 59 to 382 s each on 8 vCPUs (AMD EPYC, Intel Xeon).", "one phase's r²SCAN+rVV10 relaxations in our DFT code as a clamped film, with starts and steps from PET-MAD, 6 runs (95 atoms): 188 to 705 s each on 8 vCPUs (AMD EPYC, Intel Xeon).", "r²SCAN+rVV10 single points in our DFT code, with a search for lower electronic states and Bader charges (95 atoms): 2,702 s on 8 vCPUs (Intel Xeon).", "the phases, bands and saddle relaxed again in r²SCAN, in our DFT code, with steps from PET-MAD (95 atoms): 1,955 s on 8 vCPUs (AMD EPYC).", "tighter r²SCAN relaxations of the phases in our DFT code (95 atoms): 409 s on 8 vCPUs (Intel Xeon).", "r²SCAN single points in our DFT code, with a search for lower electronic states (95 atoms): 916 s on 8 vCPUs (Intel Xeon).", "the phases, bands and saddle relaxed again in PBEsol, in our DFT code, with steps from PET-MAD (95 atoms): 2,431 s on 8 vCPUs (Intel Xeon).", "tighter PBEsol relaxations of the phases in our DFT code (95 atoms): 303 s on 8 vCPUs (Intel Xeon).", "PBEsol single points in our DFT code, with a search for lower electronic states (95 atoms): 476 s on 8 vCPUs (Intel Xeon).", "the phases, bands and saddle relaxed again in LDA, in our DFT code, with steps from PET-MAD (95 atoms): 5,958 s on 8 vCPUs (Intel Xeon).", "tighter LDA relaxations of the phases in our DFT code (95 atoms): 127 s on 8 vCPUs (AMD EPYC).", "LDA single points in our DFT code, with a search for lower electronic states (95 atoms): 301 s on 8 vCPUs (AMD EPYC).", "HSE06 single points in our DFT code, with a search for lower electronic states (95 atoms): 3,086 s on 16 vCPUs (Intel Xeon)."]}